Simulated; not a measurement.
{"formula": "Na2UF8", "space_group": "I4/mmm", "property": "point defect", "of": {"defect": "interstitial H"}, "method": {"name": "r²SCAN supercell at one k-point, searched from several starting structures in PBEsol, corrected for its size, and set against HSE06's band edges", "program": "VASP 6.6.1, with our DFT code for the band edges and the permittivity, and pydefect 0.10.1 for the correction"}, "notes": ["Charges from +1 to −1 were calculated, in a supercell of 55 atoms whose images lie 10.1 Å apart. There, at one mean-value k-point, away from Γ, VASP relaxed ten defect structures with PBEsol, and then, with r²SCAN, the best at each charge that the defect held. A relaxation stops, often at its first step in the second functional, once it is predicted to gain under 4 meV more in the first or 8 meV in the second, and that gain is counted. One that runs out of steps may have up to 50 meV left. The size correction (after Kumagai and Oba) uses a static permittivity of 4.5 to 6.3 by axis.", "The band edges are HSE06's, by our DFT code, 4.7 eV apart. Aligned by the mean electrostatic potential, HSE06's valence-band top lies 1.05 eV below r²SCAN's, and its conduction-band bottom 0.40 eV above r²SCAN's, whose gap is 3.22 eV with the supercell's settings. These values leave out spin–orbit coupling, which narrows the ground state's gap by 0.18 eV. Unless it is said below, a deep level stays put while those edges move, so its depth changes by that edge's shift.", "Only its likeliest places were calculated, so a lower one may have been missed. Only the nearest neighbours are listed, so longer bonds may be left out.", "The remaining notes are on the crystal's structure and ground state.", "In our tests against measurement, r²SCAN bound uranium's fluorides and chlorides too strongly, by 0.06 to 0.24 eV per atom, and most at its highest valences.", "Where empty 5f levels set the gap, that in r²SCAN can be far narrower than a hybrid functional's, and we haven't tested it against measurement.", "With spin–orbit coupling a gap in r²SCAN is usually too narrow, so it needn't be nearer the real one than the gap without."], "caution": "Some of these results are doubtful; see the notes after them.", "values": {"stable_charges": null, "transition_levels": null, "formation_energy_with_fermi_level_at_valence_band_top_eV": null, "formation_energy_with_fermi_level_in_mid_gap_eV": null}, "structure": {"cell": {"a": 5.497, "c": 10.466}, "sites": [["Na", "4d", 0, 0.5, 0.25], ["U", "2a", 0, 0, 0], ["F", "16m", 0.2215, 0.2215, 0.1182]], "relaxed_in": "r²SCAN", "starting_structure": "a calculated one from the Materials Project"}, "ground_state": {"method": "r²SCAN", "program": "our DFT code", "energy_above_hull_meV_per_atom": 0, "magnetic_order": "none"}, "notes_on_the_results": {"notes": ["The defect's levels aren't settled, since at a charge of −1 a run didn't finish or didn't settle.", "The study goes on without counting those runs of the defect, so none of the numbers below is settled. As the Fermi level rises through the gap, the defect's charge goes from +1 to 0. (+1/0) lies 2.30 eV above the valence-band top and 2.37 eV below the conduction-band bottom: its electron traps itself on a single U (one with 8 F neighbours). That comes from the closed shell's own orbital, counted from the band edge, which avoids the self-interaction that spreads such a carrier. This level moves with that edge, so HSE06's shift is no part of its depth.", "At a charge of +1, it has 1 F at 1.03 Å, and 2 F atoms have moved 1.2 to 1.4 Å towards it. At a charge of 0 the defect has the trapped electron. 92% of its orbital is on one U. The U's 8 bonds to F, of 2.01 to 2.96 Å, lengthen by between 0.03 and 0.13 Å.", "Formation energy, not settled: −0.27 eV with the Fermi level in mid-gap (−2.56 eV at the valence-band top and −0.27 eV at the conduction-band bottom), under the conditions of growth that favour the defect most, with a chemical potential, counted from the element at 0 K, of −2.02 eV for H, in equilibrium with solid NaHF₂ from the Materials Project and solid NaUF₆ from the Materials Project. Steam and other gaseous compounds are counted only as solids at 0 K, so in a crystal that hydrogen reduces easily the true energy is higher. Where the energy is below zero, the defect would form until it had moved the Fermi level. From H₂ gas at 1000 K and 1 bar, whatever else that would form, H⁺ costs −3.87 eV with the Fermi level at the valence-band top.", "At a charge of 0 the defect can capture a hole from the valence-band top, which frees 2.30 eV. Its luminescence isn't settled, since its levels aren't, so these numbers are only for information. The atoms then move, by 4.2 amu^½ Å in mass-weighted distance, and give 1.18 eV to phonons, so the emission peaks at 1.11 eV. Of that relaxation, 0.63 eV is the correction for the cell's size, mostly for the ions' polarisation beyond it. The motion and its forces are only those within the cell. By the forces that set off that motion, the phonons' mean energy is 60 meV, and so the Huang–Rhys factor is 20. That makes the band 0.63 eV wide at half its height in the cold, and 0.69 eV at 300 K. The two states' parabolas cross 0.26 eV up, which is the classical barrier to capture without light. Any error in HSE06's gap passes into these energies.", "At a charge of −1 at least one starting structure didn't settle, or rearranged the whole cell, and is left out. Much of the conduction-band bottom lies on U, whose 5f levels r²SCAN misplaces, so the defect's levels are less sure than usual."], "on_the_method": {"known_error": "This sort of defect wasn't checked systematically, but donors' levels deeper than 0.1 eV were 0.4 eV from measured ones on average, and anion vacancies' 0.6 eV; formation energies were 0.5 eV off for Schottky and Frenkel pairs, nearly all in halides, and a like calculation of neutral oxygen vacancies was 0.8 eV off."}}, "run_times": {"this_property": ["Our DFT code, r²SCAN single point (11 atoms, 75 k-points): 13 s on 4 vCPUs (Intel Xeon).", "Our DFT code, HSE06 single point with band energies (11 atoms, 32 k-points, bands at 1 k-point): 14 s on 16 vCPUs (AMD EPYC).", "Our DFT code, r²SCAN single point with band energies (11 atoms, 147 k-points, bands at 4 k-points): 9 s on 4 vCPUs (Intel Xeon).", "Our DFT code, r²SCAN DFPT Γ-point phonons, permittivity and Born charges with their ground state (11 atoms, 75 k-points): 88 s on 16 vCPUs (AMD EPYC).", "pydefect, finite-size charge corrections, 14 runs: 2 to 3 s each on 4 vCPUs (AMD EPYC), summing to 35 s.", "Its runs, timed or not, include those on the perfect crystal, and any on an element, but not those behind its hull of competing phases."]}}